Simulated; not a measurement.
{"formula": "Cs3PmNb2O8", "space_group": "P-3m1", "property": "band gap", "method": {"name": "HSE06, without phonons or spin–orbit coupling", "program": "our DFT code"}, "notes": ["Real 4f levels can lie within the gap, and absorb light below it.", "The remaining notes are on the crystal's structure and ground state.", "Pm is calculated as trivalent, with its 4f electrons held in the core, so their moment and levels are left out. Its PAW file is pslibrary's, regenerated with an added f projector that was set by agreement with VASP."], "values": {"band_gap_eV": 5.86, "gap_type": "indirect", "valence_top_at": "M", "conduction_bottom_at": "Γ", "least_direct_gap_eV": 5.95, "least_direct_gap_at": "Γ"}, "structure": {"cell": {"a": 6.395, "c": 8.368}, "sites": [["Cs", "1a", 0, 0, 0], ["Cs", "2d", "1/3", "2/3", 0.291], ["Pm", "1b", 0, 0, 0.5], ["Nb", "2d", "1/3", "2/3", 0.7375], ["O", "2d", "1/3", "2/3", 0.9516], ["O", "6i", 0.1734, 0.8266, 0.664]], "relaxed_in": "r²SCAN", "starting_structure": "a calculated one from the Alexandria database"}, "ground_state": {"method": "r²SCAN", "program": "our DFT code", "energy_above_hull_meV_per_atom": 11, "band_gap_eV": 4.84, "magnetic_order_without_4f_moments": "none"}, "notes_on_the_results": {"on_the_method": {"known_error": "In our tests on 35 oxides of early transition metals to which it gave over 4 eV, HSE06's gap was always wider than the measured one, mostly an edge of absorption, by 1.0 eV on average."}}, "run_times": {"this_property": ["Our DFT code, HSE06 single point with band energies (14 atoms, 18 k-points, bands at 2 k-points): 32 s on 16 vCPUs (AMD EPYC)."]}}